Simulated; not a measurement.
{"formula": "SrMgAg", "space_group": "Pnma", "property": "plasma frequency and Fermi velocity", "method": {"name": "r²SCAN", "program": "The DFT code and BoltzTraP2 26.3.1", "known_error": "In our tests on 28 metals, its plasma frequencies missed the measured ones by 13% in the median and were mostly too high, most of all in the magnets Fe and FeSn, at 1.7 and 2.6 times the measured."}, "notes": ["BoltzTraP2 interpolated the bands from 1944 irreducible k-points. The sums over the Fermi surface are at 300 K, without spin–orbit coupling. The plasma frequency is Drude's, unscreened. All electrons are taken to have one mean free path λ, which isn't calculated. Correlations that make electrons heavier are left out."], "values": {"plasma_frequency_eV": 3.91, "rms_fermi_velocity_1e5_m_per_s": 5.28, "resistivity_times_mean_free_path_1e-16_ohm_m2": 18.8, "lowest_plasma_frequency_eV": 3.33, "highest_plasma_frequency_eV": 4.56, "resistivity_times_mean_free_path_along_best_axis_1e-16_ohm_m2": 14.4, "resistivity_times_mean_free_path_along_worst_axis_1e-16_ohm_m2": 24.6}, "structure": {"cell": {"a": 7.833, "b": 4.688, "c": 9.098}, "sites": [["Sr", "4c", 0.0355, 0.25, 0.1779], ["Mg", "4c", 0.1341, 0.25, 0.5582], ["Ag", "4c", 0.2739, 0.25, 0.8765]], "relaxed_in": "r²SCAN", "starting_structure": "a calculated one from the Open Quantum Materials Database"}, "ground_state": {"method": "r²SCAN", "program": "dft", "energy_above_hull_meV_per_atom": 0, "magnetic_order": "none"}, "notes_on_the_results": {"notes": ["The plasma frequency is 4.56 eV along b, 3.74 along a and 3.33 along c, with a root mean square of 3.91. On their own k-mesh, these sums have 0.58 states per eV and atom at the Fermi level.", "The resistivity times λ is 14.4 × 10⁻¹⁶ Ω m² along b, 20.1 along a and 24.6 along c, with a harmonic mean of 18.8."]}, "run_times": {"this_property": ["r²SCAN single point with band energies, 10 runs (12 atoms, 144 k-points): from 10 s (bands at 295 k-points) to 42 s (bands at 972 k-points) on 16 vCPUs (AMD EPYC), summing to 4.0 min.", "BoltzTraP2, band interpolation and Boltzmann transport, 5 runs (12 atoms, 8 bands): from 5 s (52 irreducible k-points) to 25 s (1,944 irreducible k-points) on 4 vCPUs (AMD EPYC), summing to 50 s.", "Together these used 67 vCPU-minutes."]}}